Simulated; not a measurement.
{"formula": "HgC10N2H8Br2", "space_group": "Cmmm", "property": "band gap", "method": {"name": "HSE06, without phonons or spin–orbit coupling, but for the values that name the coupling", "program": "dft", "known_error": "In our tests on 150 semiconductors to which it gave 1 to 4 eV, HSE06 missed the measured gap by 0.3 eV on average, and was up to about 1 eV too narrow in ionic ones."}, "notes": ["The change that spin–orbit coupling makes to the gap is from HSE06 made self-consistent with it.", "Coordinates of k are in the reciprocal axes of the conventional cell."], "values": {"band_gap_eV": 2.61, "gap_type": "indirect", "valence_top_at": "zone-boundary point k = (0, 1, 0)", "conduction_bottom_at": "zone-boundary point k = (0, 1, 0.5)", "least_direct_gap_eV": 3.02, "least_direct_gap_at": "zone-boundary point k = (0, 0, 0.5)", "band_gap_with_spin_orbit_eV": 2.56, "least_direct_gap_with_spin_orbit_eV": 2.96}, "structure": {"cell": {"a": 11.62, "b": 12.635, "c": 3.869}, "sites": [["N", "4g", 0.1966, 0, 0], ["H", "8p", 0.0846, 0.3289, 0], ["H", "8p", 0.203, 0.1625, 0], ["Hg", "2a", 0, 0, 0], ["C", "4g", 0.4364, 0, 0], ["C", "8p", 0.1263, 0.4055, 0], ["C", "8p", 0.2452, 0.4088, 0], ["Br", "4j", 0, 0.1703, 0.5]], "relaxed_in": "r²SCAN+rVV10", "starting_structure": "a measured one from the Crystallography Open Database"}, "ground_state": {"method": "r²SCAN+rVV10", "program": "dft", "energy_above_hull_meV_per_atom": 251, "band_gap_eV": 1.84, "band_gap_with_spin_orbit_eV": 1.79, "magnetic_order": "none"}, "run_times": {"this_property": ["HSE06 single point with band energies, 2 runs (23 atoms): 11 s (12 k-points, bands at 2 k-points) and 24 s (32 k-points, bands at 1 k-point) on 16 vCPUs (AMD EPYC).", "HSE06+SOC single point with band energies (23 atoms, 12 k-points, bands at 2 k-points): 71 s on 16 vCPUs (AMD EPYC).", "Together these used 28 vCPU-minutes."]}}